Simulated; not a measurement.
{"formula": "C6H20I4N2O2Pb", "space_group": "P2_1/c", "property": "Bader charges", "method": {"name": "r²SCAN+rVV10, with Bader's analysis of the density", "program": "our DFT code", "known_error": "In our tests on over 100 crystals, our DFT code's and VASP's mean charges of an element differed by 0.01 e in the median, and by about 0.3 e at most, in perchlorates, where our DFT code's match a calculation with all the electrons."}, "notes": ["Sites are numbered by element in the order of the structure's list, and are given only where an element's atoms differ by 0.05 e or more.", "A Bader charge is not an oxidation state: in a salt it's usually smaller, and in an alloy it also counts how the atoms share the space.", "Our own script averages the atoms' charges, and gives any maximum of the density on a bond between two like atoms of a non-metal or metalloid to those atoms.", "The values leave out spin–orbit coupling.", "The remaining notes are on the crystal's structure and ground state.", "The gap in r²SCAN+rVV10 is typically 20 to 30% too narrow, by our tests.", "With spin–orbit coupling a gap in r²SCAN+rVV10 is usually too narrow, so it needn't be nearer the real one than the gap without."], "caution": "The crystal's structure or ground state is in some doubt; see the notes after the results.", "structure": {"cell": {"a": 10.587, "b": 9.159, "c": 9.081, "beta": 94.34}, "sites": [["N", "4e", 0.2559, 0.0645, 0.6044], ["H", "4e", 0.2009, -0.0063, 0.6597], ["H", "4e", 0.1953, 0.5099, 0.8918], ["H", "4e", 0.2096, 0.1627, 0.5924], ["H", "4e", 0.2918, 0.7216, 0.0221], ["H", "4e", 0.3406, 0.0843, 0.6672], ["H", "4e", 0.3203, 0.7059, 0.7533], ["H", "4e", 0.3405, 0.0862, 0.4055], ["H", "4e", 0.436, 0.6268, 0.0608], ["H", "4e", 0.4404, 0.6936, 0.3553], ["H", "4e", 0.46, 0.5564, 0.6939], ["Pb", "2a", 0, 0, 0], ["C", "4e", 0.2848, 0.0038, 0.4581], ["C", "4e", 0.3549, 0.6396, 0.9796], ["C", "4e", 0.4, 0.6976, 0.8365], ["O", "4e", 0.4959, 0.6064, 0.7819], ["I", "4e", 0.0274, 0.7157, 0.2183], ["I", "4e", 0.2952, 0.0649, 0.0134]], "relaxed_in": "r²SCAN+rVV10", "starting_structure": "a measured one from the Crystallography Open Database"}, "values": {"mean_charges_e": {"N": -1.13, "H": 0.23, "Pb": 1.02, "C": 0.26, "O": -1.18, "I": -0.62}, "charges_of_unlike_sites_e": {"H1": 0.45, "H2": 0.06, "H3": 0.46, "H4": 0.03, "H5": 0.53, "H6": 0.03, "H7": 0.06, "H8": 0.03, "H9": 0.03, "H10": 0.58, "C1": 0.28, "C2": 0.01, "C3": 0.49}, "mean_basin_volumes_Å3": {"N": 13.2, "H": 5.0, "Pb": 27.0, "C": 7.9, "O": 16.1, "I": 51.1}}, "ground_state": {"method": "r²SCAN+rVV10", "program": "our DFT code", "energy_above_hull_meV_per_atom": 76, "magnetic_order": "none"}, "notes_on_the_results": {"notes": ["The remaining notes are on the crystal's structure and ground state.", "The ground state's band edges weren't searched for again with spin–orbit coupling, so its gap with that may be too wide."]}, "run_times": {"this_property": ["Our DFT code, r²SCAN+rVV10 single point with Bader charges (70 atoms, 54 k-points): 45 s on 16 vCPUs (AMD EPYC)."]}}